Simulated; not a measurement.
{"formula": "LaGe2", "space_group": "I4_1/amd", "property": "electric field gradients and quadrupole couplings", "method": {"name": "r²SCAN", "program": "dft", "known_error": "In our tests on 74 crystals, 83 quadrupole couplings of various elements lay typically 10% from the measured ones, and within 25% four times in five, though small ones can be far off."}, "notes": ["The gradients are for atoms at rest. Vzz is the tensor's principal value of largest size. A coupling is the size of eQVzz/h, for the isotope's tabulated quadrupole moment Q (Stone, IAEA, INDC(NDS)-0833, 2021)."], "caution": "Some of these results are doubtful; see the notes after them.", "values": {"sites": {"La": {"Vzz_1e21_V_per_m2": 3.0, "asymmetry": 0.0, "Vzz_axis": "along c", "isotope": "139La", "quadrupole_coupling_size_MHz": 14.9, "highest_NQR_line_MHz": 3.2}, "Ge": {"Vzz_1e21_V_per_m2": -10.5, "asymmetry": 0.06, "isotope": "73Ge", "quadrupole_coupling_size_MHz": 49.6, "highest_NQR_line_MHz": 8.26}}}, "structure": {"origin_choice": 2, "cell": {"a": 4.321, "c": 15.51}, "sites": [["La", "4a", 0, 0.75, 0.125], ["Ge", "8e", 0, 0.25, 0.2932]], "relaxed_in": "r²SCAN", "starting_structure": "a calculated one from the Materials Project"}, "ground_state": {"method": "r²SCAN", "program": "dft", "energy_above_hull_meV_per_atom": 16, "magnetic_order": "none"}, "notes_on_the_results": {"notes": ["At Ge, a coarser mesh of k-points may change the gradient by up to a quarter, or by 0.04 × 10²¹ V/m² where it is small."]}, "run_times": {"this_property": ["r²SCAN single point with electric field gradients (6 atoms, 3,087 k-points): 5 s on 16 vCPUs (AMD EPYC).", "r²SCAN single point with electric field gradients (6 atoms, 1,600 k-points): 11 s on 4 vCPUs (AMD EPYC).", "Together these used 2.1 vCPU-minutes."]}}